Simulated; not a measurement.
{"formula": "Ca3Fe2Sn7", "space_group": "Cmmm", "property": "Mössbauer parameters", "of": {"nucleus": "119Sn"}, "method": {"name": "r²SCAN", "program": "dft", "known_error": "In our tests its isomer shifts missed 27 measured ones by 0.12 mm/s on average, and its splittings were typically a quarter off, and too large for tin(II)."}, "notes": ["The parameters are for atoms at rest. Velocities are for the γ ray of 23.87 keV. The splitting has the sign of eQVzz, for the excited level's tabulated quadrupole moment Q of −132 mb (Stone, IAEA, INDC(NDS)-0833, 2021). A site's number counts its element's sites in the structure's order.", "The hyperfine field rests on the calculated magnetic order, leaves out its orbital and dipolar parts, and isn't given as a value. At Sb in Pd₂MnSb it was 15% too large (Phys. Rev. C 13, OSTI 7362589).", "The isomer shift is against CaSnO₃ or SnO₂, from the density at the nucleus by a straight line that is fitted to the measured shifts of 27 sites. How well it ranks similar crystals hasn't been tested.", "Spin–orbit coupling is left out, which can move the gradients at and beside Sn. In our tests it moved some heavy elements' by next to nothing, and Bi's in Bi₂Se₃ by over half.", "The gradients are those of the magnetic state, whose order, uneven filling of the orbitals or slight distortion can give a site a gradient or an asymmetry that the structure's symmetry forbids.", "The remaining notes are on the crystal's structure and ground state.", "r²SCAN puts the magnetic metals Cr, Fe and Co too low in energy beside many of their compounds, so one that has been made can seem unstable, most of all where that element is among its competing phases. r²SCAN puts grey tin, the reference for Sn, about 0.1 eV per atom too far below white tin, the metal (against the real difference in Mehl et al., arXiv:2010.07168). So a metal's formation energy can be about 0.1 eV too high for each Sn atom, as our fit to measured intermetallics also finds, with a wide scatter. That changes its energy above the hull only where elemental Sn is a competing phase.", "r²SCAN can give a metal moments that are too large, or that the real one lacks, and can choose the wrong order."], "caution": "The crystal's structure or ground state is in some doubt; see the notes after the results.", "values": {"sites": {"Sn1": {"isomer_shift_mm_per_s": 2.58, "quadrupole_splitting_mm_per_s": -1.1, "Vzz_1e21_V_per_m2": 13.1, "asymmetry": 0.31, "Vzz_axis": "along b", "contact_hyperfine_field_T": null}, "Sn2": {"isomer_shift_mm_per_s": 1.94, "quadrupole_splitting_mm_per_s": -1.07, "Vzz_1e21_V_per_m2": 12.9, "asymmetry": 0.09, "Vzz_axis": "along a", "contact_hyperfine_field_T": null}, "Sn3": {"isomer_shift_mm_per_s": 2.16, "quadrupole_splitting_mm_per_s": -2.04, "Vzz_1e21_V_per_m2": 24.0, "asymmetry": 0.4, "Vzz_axis": "along c", "contact_hyperfine_field_T": null}, "Sn4": {"isomer_shift_mm_per_s": 2.17, "quadrupole_splitting_mm_per_s": -1.72, "Vzz_1e21_V_per_m2": 19.7, "asymmetry": 0.58, "Vzz_axis": "along a", "contact_hyperfine_field_T": null}}, "mean_isomer_shift_mm_per_s": 2.16}, "structure": {"cell": {"a": 4.604, "b": 27.797, "c": 4.707}, "sites": [["Ca", "2a", 0, 0, 0], ["Ca", "4j", 0, 0.316, 0.5], ["Fe", "4i", 0, 0.1273, 0], ["Sn", "2c", 0.5, 0, 0.5], ["Sn", "4i", 0, 0.2184, 0], ["Sn", "4i", 0, 0.4129, 0], ["Sn", "4j", 0, 0.0881, 0.5]], "relaxed_in": "r²SCAN", "starting_structure": "a guess, made by putting other elements into a known structure and scaling its cell"}, "ground_state": {"method": "r²SCAN", "program": "dft", "energy_above_hull_meV_per_atom": 149, "magnetic_order": "antiferromagnetic"}, "notes_on_the_results": {"notes": ["At Sn1 the calculation gives a contact hyperfine field of zero.", "At Sn2 the calculation gives a contact hyperfine field of size 1.9 T.", "At Sn3 the calculation gives a contact hyperfine field of size 1.6 T.", "At Sn4 the calculation gives a contact hyperfine field of size 9.7 T.", "By Löwdin's projections, Sn1's valence shell holds 1.59 s and 2.55 p electrons, of which the p orbital along the axis of Vzz holds 0.73 electrons, and the two across it 0.91 each on average; Sn3's valence shell holds 1.50 s and 2.84 p electrons, of which the p orbital along the axis of Vzz holds 0.77 electrons, and the two across it 1.03 each on average; Sn4's valence shell holds 1.51 s and 2.83 p electrons, of which the p orbital along the axis of Vzz holds 0.80 electrons, and the two across it 1.01 each on average. These counts move charge from anions to cations, so they compare only between sites with like neighbours, and to about 0.03 electron. In our tests such counts followed large changes of a gradient, but not always those of about 10%. In a few test crystals an s electron was worth about +3.6 mm/s of shift, and a p electron −0.4.", "The remaining notes are on the crystal's structure and ground state.", "In its magnetic order, a distortion strains the crystal by up to 0.2% and shifts atoms by up to 0.03 Å, which is averaged out in the structure that is given."]}, "run_times": {"this_property": ["r²SCAN single point with electric field gradients, 2 runs (24 atoms, spin-polarised): 63 s (168 k-points) and 2.5 min (336 k-points) on 16 vCPUs (AMD EPYC).", "r²SCAN single point (24 atoms, 168 k-points, spin-polarised): 2.1 min on 16 vCPUs (AMD EPYC).", "Together these used 90 vCPU-minutes."]}}